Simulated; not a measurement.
{"formula": "AgGaO2", "space_group": "R-3m", "property": "point defect", "of": {"defect": "C on O's site"}, "method": {"name": "HSE06 supercell at one k-point, with the atoms relaxed from where r²SCAN left them after a search in PBEsol, and corrected for its size, with r²SCAN's changes of energy in a larger supercell of 140 atoms", "program": "VASP 6.6.1, with our DFT code for the band gap and the permittivities, and pydefect 0.10.1 for the correction", "known_error": "Only two deep acceptors' levels were checked, which were 0.06 and 0.13 eV deeper than measured; those tests had no larger supercell and no relaxation in the hybrid."}, "notes": ["Charges from +4 to −2 were calculated, in a supercell of 72 atoms whose images lie 9.7 Å apart. There, at one mean-value k-point, away from Γ, VASP relaxed 36 defect structures with PBEsol, and then, with r²SCAN, the best at each charge that the defect held. A relaxation stops, often at its first step in the second functional, once it is predicted to gain under 4 meV more in the first or 8 meV in the second, and that gain is counted. One that runs out of steps may have up to 50 meV left. The size correction (after Kumagai and Oba) uses a static permittivity of 8.3 to 11.8 by axis.", "VASP then relaxed the perfect cell and eight of the defect's structures in HSE06, on the same lattice. The perfect cell's atoms hardly moved. The valence-band top is the perfect cell's highest level, moved by r²SCAN's step from its k-point to the true top, and the gap of 2.0 eV is HSE06's by our DFT code.", "The remaining notes are on the crystal's structure and ground state.", "r²SCAN puts Cu's and Ag's filled d levels too high, so such a compound's gap is typically 0.8 to 1.5 eV too narrow, and can close."], "caution": "Some of these results are doubtful; see the notes after them.", "structure": {"cell": {"a": 2.984, "c": 18.626}, "sites": [["Ag", "3a", 0, 0, 0], ["Ga", "3b", 0, 0, 0.5], ["O", "6c", 0, 0, 0.1128]], "relaxed_in": "r²SCAN", "starting_structure": "a calculated one from the Open Quantum Materials Database"}, "values": {"host_band_gap_eV": 2.02, "stable_charges": [4, 3, 2, 0, -1], "further_charges_may_be_stable": true, "transition_levels": [{"charges": "+4/+3", "above_valence_band_eV": 0.11, "below_conduction_band_eV": 1.91}, {"charges": "+3/+2", "above_valence_band_eV": 0.52, "below_conduction_band_eV": 1.5}, {"charges": "+2/0", "above_valence_band_eV": 1.02, "below_conduction_band_eV": 1.0}, {"charges": "0/-1", "above_valence_band_eV": 1.65, "below_conduction_band_eV": 0.37}]}, "ground_state": {"method": "r²SCAN", "program": "our DFT code", "energy_above_hull_meV_per_atom": 0, "magnetic_order": "none"}, "notes_on_the_results": {"notes": ["With r²SCAN, VASP also relaxed the states that are stable or nearly so in a larger supercell, of 140 atoms whose images lie 12.9 Å apart, and corrected them likewise. That changed their energies by +0.05 eV at +4, +0.11 eV at +3, +0.10 eV at +2, −0.01 eV at +1, +0.01 eV at 0, +0.01 eV at −1 and −0.02 eV at −2. HSE06 wasn't run in that cell, and its energies at those charges are given the same changes.", "As the Fermi level rises through the gap, the defect's charge goes from +4 to +3, then +2, then 0, then −1. (+4/+3) lies 0.11 eV above the valence-band top and 1.91 eV below the conduction-band bottom. (+3/+2) lies 0.52 eV above the valence-band top and 1.50 eV below the conduction-band bottom. (+2/0) lies 1.02 eV above the valence-band top and 1.00 eV below the conduction-band bottom. It takes more than one electron at once (negative U), and there the charge +1 lies 0.42 eV higher. (0/−1) lies 1.65 eV above the valence-band top and 0.37 eV below the conduction-band bottom.", "Counting from the valence-band top, the study from r²SCAN's energies, in the same gap, has (+4/+3) at 0.35 eV; (+3/+1) at 0.62 eV; (+1/0) at 0.79 eV; (0/−1) at 1.65 eV.", "At a charge of −1, with one unpaired electron and 47% of the atoms' spin on one C, it has 3 Ga at 1.98 to 2.11 Å and 1 Ag at 2.00 Å, where O had 3 Ga at 1.99 Å and 1 Ag at 2.10 Å. At a charge of 0, with two unpaired electrons and 54% of the atoms' spin on one C, it has 1 Ag at 1.97 Å and 3 Ga at 2.20 Å, where O had 3 Ga at 1.99 Å and 1 Ag at 2.10 Å, and lies 0.3 Å off the site. At a charge of +2, it has 1 O at 1.31 Å, 1 Ag at 1.99 Å and 1 Ga at 2.09 Å, where O had 3 Ga at 1.99 Å and 1 Ag at 2.10 Å (of which 2 Ga are now 2.51 to 3.13 Å away), and lies 0.9 Å off the site, and one O atom has moved 1.2 Å towards the defect's site. At a charge of +3, with one unpaired electron and 69% of the atoms' spin on one C, one O and one Ag, it has 1 O at 1.25 Å and 1 Ag at 2.00 Å, where O had 3 Ga at 1.99 Å and 1 Ag at 2.10 Å (of which 3 Ga are now 2.41 to 3.36 Å away), and lies 1.1 Å off the site, and one O atom has moved 0.9 Å towards the defect's site. At a charge of +4, it has 1 O at 1.18 Å and 1 Ag at 2.11 Å, where O had 3 Ga at 1.99 Å and 1 Ag at 2.10 Å (of which 3 Ga are now 3.08 to 4.39 Å away), and lies 2.2 Å off the site.", "The defect's own relaxation in HSE06 gained 0.13 eV at +4, 0.07 eV at +3, 0.13 eV at +2, 0.03 eV at +1, 0.02 eV at 0, 0.01 eV at −1 and 0.01 eV at −2.", "The following capture's numbers are only for information, and aren't settled, since one of its two states isn't counted as stable. At a charge of +1 the defect can capture an electron from the conduction-band bottom, which frees 1.42 eV. The atoms then move, by 1.2 amu^½ Å in mass-weighted distance, and give 0.31 eV to phonons, so the emission peaks at 1.11 eV. Of that relaxation, 0.16 eV is the correction for the cell's size, mostly for the ions' polarisation beyond it. The motion and its forces are only those within the cell. By the forces that set off that motion, the phonons' mean energy is 55 meV, and so the Huang–Rhys factor is 5.6. That makes the band 0.31 eV wide at half its height in the cold, and 0.35 eV at 300 K. The two states' parabolas cross 1.0 eV up, which is the classical barrier to capture without light. Any error in HSE06's gap passes into these energies. This capture is at the level (+1/0), 0.60 eV above the valence-band top and 1.42 eV below the conduction-band bottom. That isn't among the levels above, since the state at a charge of +1 misses being stable by 0.42 eV where it comes nearest. In that state, with three unpaired electrons and 44% of the atoms' spin on one C, it has 1 Ag at 1.97 Å and 3 Ga at 2.23 Å, where O had 3 Ga at 1.99 Å and 1 Ag at 2.10 Å.", "That near the valence-band top, and at so high a charge, (+4/+3) may not lie in the gap at all, given the error of the correction for the cell's size.", "No charge more positive than +4 was calculated, though it may reach one, so a level may be missing. Each charge's spin was chosen at a k-point that splits degenerate levels, and in PBEsol unless another came close there, so a higher one may be the true one. At a charge of +4 it has moved so far that it is really an interstitial beside a vacancy. Only the nearest neighbours are listed, so longer bonds may be left out."]}, "run_times": {"this_property": ["Our DFT code, r²SCAN single point (4 atoms, 256 k-points): 5 s on 4 vCPUs (AMD EPYC).", "Our DFT code, HSE06 single point with band energies (4 atoms, 432 k-points, bands at 1 k-point): 19 s on 16 vCPUs (AMD EPYC).", "Our DFT code, r²SCAN single point with band energies (4 atoms, 400 k-points, bands at 4 k-points): 6 s on 4 vCPUs (AMD EPYC).", "Our DFT code, r²SCAN DFPT Γ-point phonons, permittivity and Born charges with their ground state (4 atoms, 432 k-points, further k-points of its own for the field's response): 28 s on 4 vCPUs (AMD EPYC).", "pydefect, finite-size charge corrections, 57 runs: 2 to 4 s each on 4 vCPUs, summing to 2.3 min.", "Its runs, timed or not, include those on the perfect crystal, and the semilocal search for the defect's structures."]}}